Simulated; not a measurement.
{"formula": "La7Co2In3", "space_group": "Cmmm", "property": "Bader charges", "method": {"name": "r²SCAN, with Bader's analysis of the density", "program": "our DFT code", "known_error": "In our tests on over 100 crystals, our DFT code's and VASP's mean charges of an element differed by 0.01 e in the median, and by about 0.3 e at most, in perchlorates, where our DFT code's match a calculation with all the electrons."}, "notes": ["Sites are numbered by element in the order of the structure's list, and are given only where an element's atoms differ by 0.05 e or more.", "A Bader charge is not an oxidation state: in a salt it's usually smaller, and in an alloy it also counts how the atoms share the space.", "Our own script averages the atoms' charges, and gives any maximum of the density on a bond between two like atoms of a non-metal or metalloid to those atoms.", "Electrons between the atoms, as in an electride, count as an atom's unless the density has a maximum there.", "The remaining notes are on the crystal's structure and ground state.", "r²SCAN puts the magnetic metals Cr, Fe and Co too low in energy beside many of their compounds, so one that has been made can seem unstable, most of all where that element is among its competing phases."], "values": {"mean_charges_e": {"La": 1.02, "Co": -1.33, "In": -1.49}, "charges_of_unlike_sites_e": {"La1": 1.03, "La2": 1.05, "La3": 0.98, "La4": 1.01, "In1": -1.92, "In2": -1.27}, "mean_basin_volumes_Å3": {"La": 26.8, "Co": 20.1, "In": 43.5}}, "structure": {"cell": {"a": 5.146, "b": 26.375, "c": 5.284}, "sites": [["La", "2a", 0, 0, 0], ["La", "4i", 0, 0.2083, 0], ["La", "4i", 0, 0.3974, 0], ["La", "4j", 0, 0.0969, 0.5], ["Co", "4i", 0, 0.1022, 0], ["In", "2c", 0.5, 0, 0.5], ["In", "4j", 0, 0.2938, 0.5]], "relaxed_in": "r²SCAN", "starting_structure": "a calculated one from the Alexandria database"}, "ground_state": {"method": "r²SCAN", "program": "our DFT code", "energy_above_hull_meV_per_atom": 55, "magnetic_order": "none"}, "run_times": {"this_property": ["Our DFT code, r²SCAN single point with Bader charges (12 atoms, 240 k-points): 22 s on 16 vCPUs (AMD EPYC)."]}}